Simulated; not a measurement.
{"formula": "NiZn2", "space_group": "Cmcm", "property": "plasma frequency and Fermi velocity", "method": {"name": "r²SCAN", "program": "The DFT code and BoltzTraP2 26.3.1", "known_error": "In our tests on 28 metals, its plasma frequencies missed the measured ones by 13% in the median and were mostly too high, most of all in the magnets Fe and FeSn, at 1.7 and 2.6 times the measured."}, "notes": ["BoltzTraP2 interpolated the bands from 465 irreducible k-points. The sums over the Fermi surface are at 300 K, without spin–orbit coupling. The plasma frequency is Drude's, unscreened. All electrons are taken to have one mean free path λ, which isn't calculated. Correlations that make electrons heavier are left out."], "values": {"plasma_frequency_eV": 6.34, "rms_fermi_velocity_1e5_m_per_s": 7.6, "resistivity_times_mean_free_path_1e-16_ohm_m2": 10.1, "lowest_plasma_frequency_eV": 5.04, "highest_plasma_frequency_eV": 7.77, "resistivity_times_mean_free_path_along_best_axis_1e-16_ohm_m2": 6.9, "resistivity_times_mean_free_path_along_worst_axis_1e-16_ohm_m2": 14.6}, "structure": {"cell": {"a": 2.641, "b": 13.26, "c": 4.185}, "sites": [["Ni", "4c", 0, 0.1115, 0.25], ["Zn", "4c", 0, 0.4453, 0.25], ["Zn", "4c", 0, 0.7755, 0.25]], "relaxed_in": "r²SCAN", "starting_structure": "a calculated one from the Open Quantum Materials Database"}, "ground_state": {"method": "r²SCAN", "program": "dft", "energy_above_hull_meV_per_atom": 31, "magnetic_order": "none"}, "notes_on_the_results": {"notes": ["The plasma frequency is 7.77 eV along c, 5.90 along b and 5.04 along a, with a root mean square of 6.34. On their own k-mesh, these sums have 0.33 states per eV and atom at the Fermi level.", "The resistivity times λ is 6.90 × 10⁻¹⁶ Ω m² along c, 11.9 along b and 14.6 along a, with a harmonic mean of 10.1."]}, "run_times": {"this_property": ["r²SCAN single point with band energies, 2 runs (6 atoms, 630 k-points): 18 s (bands at 186 k-points) and 40 s (bands at 320 k-points) on 4 vCPUs (Intel Xeon).", "r²SCAN single point with band energies (6 atoms, 630 k-points, bands at 465 k-points): 5 s on 16 vCPUs (Intel Xeon).", "BoltzTraP2, band interpolation and Boltzmann transport, 2 runs (6 atoms, 4 bands): 9 s (465 irreducible k-points) and 10 s (186 irreducible k-points) on 4 vCPUs (AMD EPYC).", "Together these used 6.5 vCPU-minutes."]}}